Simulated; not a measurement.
{"formula": "C8H15B9O2Ru", "space_group": "P2_1", "property": "refractive index and optical absorption", "method": {"name": "r²SCAN+rVV10 by independent particles, moved to HSE06's gap, without excitons, local fields, phonons or spin–orbit coupling", "program": "dft", "known_error": "In our tests on three crystals of molecules or rare-gas atoms the refractive index was 6 to 9% too high, partly because their relaxed cells are denser than the measured ones."}, "notes": ["If this gap lies between the filled and the empty d levels of Ru, excitations within that shell can absorb light far below it.", "The onsets rest on HSE06's gap, which is too narrow in such crystals, and leave out excitons, which lower a real edge and so take back much of that error, or reverse it. In our two tests, that gap lay 0.3 and 0.4 eV above the measured edge of absorption.", "The remaining notes are on the crystal's structure and ground state.", "In a crystal of molecules, the gap in r²SCAN+rVV10 was typically 35 to 45% narrower than by G₀W₀ in our tests."], "values": {"refractive_index_at_long_wavelengths": 1.9, "electronic_permittivity": 3.6, "refractive_index_at_589_nm": 1.94, "refractive_index_at_589_nm_by_polarisation": {"along b": 1.89, "nearly perpendicular to the bc plane": 1.91, "at 5° from c": 2.03}, "birefringence_at_long_wavelengths": 0.131, "birefringence_at_589_nm": 0.14, "abbe_number": 28, "onset_of_direct_absorption_at_1_per_μm_eV": 4.3, "onset_above_band_gap_eV": 0.06, "onset_of_direct_absorption_at_10_per_μm_eV": 4.42, "direct_absorption_at_589_nm_per_μm": 0, "efficiency_of_an_ideal_solar_cell_0.5_μm_thick_by_direct_absorption_percent": 0.0}, "structure": {"cell": {"a": 7.035, "b": 10.89, "c": 8.454, "beta": 95.47}, "sites": [["Ru", "2a", 0.2352, -0.0017, 0.4551], ["H", "2a", 0.0325, 0.6846, 0.8602], ["H", "2a", 0.0332, 0.6964, 0.5186], ["H", "2a", 0.0751, 0.3394, 0.6754], ["H", "2a", 0.0817, 0.3902, 1.0024], ["H", "2a", 0.1537, 0.6663, 0.1386], ["H", "2a", 0.1682, 0.581, 0.7557], ["H", "2a", 0.193, 0.096, 0.9522], ["H", "2a", 0.31, 0.256, 0.5095], ["H", "2a", 0.3107, 0.8225, 0.8828], ["H", "2a", 0.3182, 0.2477, 0.1675], ["H", "2a", 0.3497, 0.7306, 0.4461], ["H", "2a", 0.3721, 0.4656, 0.6177], ["H", "2a", 0.4075, 0.5119, 0.9507], ["H", "2a", 0.4258, 0.2425, 0.8286], ["H", "2a", 0.5163, 0.2029, 0.2994], ["B", "2a", 0.0672, 0.8944, 0.0758], ["B", "2a", 0.0767, 0.8661, 0.2838], ["B", "2a", 0.2026, 0.7696, 0.1632], ["B", "2a", 0.2287, 0.0136, 0.0416], ["B", "2a", 0.2953, 0.8599, 0.013], ["B", "2a", 0.3152, 0.8126, 0.3542], ["B", "2a", 0.4478, 0.8137, 0.1825], ["B", "2a", 0.4629, 0.9654, 0.1065], ["B", "2a", 0.4774, 0.9382, 0.3149], ["C", "2a", 0.0248, 0.6165, 0.7647], ["C", "2a", 0.0561, 0.9634, 0.6012], ["C", "2a", 0.0601, 0.1691, 0.3929], ["C", "2a", 0.1064, 0.0096, 0.2066], ["C", "2a", 0.2511, 0.2028, 0.4083], ["C", "2a", 0.3371, 0.0508, 0.2246], ["C", "2a", 0.3651, 0.186, 0.266], ["C", "2a", 0.4258, 0.0061, 0.6282], ["O", "2a", 0.0546, 0.4419, 0.312], ["O", "2a", 0.4529, 0.5006, 0.2721]], "relaxed_in": "r²SCAN+rVV10", "starting_structure": "a measured one from the Crystallography Open Database"}, "ground_state": {"method": "r²SCAN+rVV10", "program": "dft", "energy_above_hull_meV_per_atom": 295, "magnetic_order": "none"}, "notes_on_the_results": {"notes": ["Every transition is moved up by 0.95 eV, which makes the least direct gap 4.24 eV, as in HSE06. That is also its band gap.", "The transition across r²SCAN+rVV10's least direct gap, at Γ, is weak: its Kane energy 2|p|²/m is 0.04 eV, as a mean over polarisations. The first transition at that point whose mean Kane energy is 1 eV or more lies 1.12 eV higher.", "Some polarisation reaches 1 per μm at 4.29 eV, and at 4.89 eV all of them do, a spread of 0.60 eV. The first polarisation lies along b and the last nearly perpendicular to the bc plane, 90° apart.", "Up to 11 eV, the mean ε₂, smoothed by 0.1 eV, has 7 peaks, of which the lowest in energy and the most prominent are 0.63 at 4.5 eV, 1.8 at 5.1 eV, 3.8 at 6.8 eV and 3.4 at 9.3 eV.", "The remaining notes are on the crystal's structure and ground state.", "Its volume ends 6% smaller than in the measured structure from which it began. The calculation leaves out thermal and zero-point expansion."]}, "run_times": {"this_property": ["HSE06 single point with band energies (70 atoms, 12 k-points, bands at 7 k-points): 57 s on 16 vCPUs (Intel Xeon).", "r²SCAN+rVV10 single point with independent-particle optics (70 atoms, 36 k-points, 274 bands, k·p interpolation between the k-points): 92 s on 16 vCPUs (Intel Xeon).", "r²SCAN+rVV10 single point with independent-particle optics (70 atoms, 36 k-points, 1 k-point for the optics, 106 empty bands): 47 s on 16 vCPUs (Intel Xeon).", "Together these used 52 vCPU-minutes."]}}